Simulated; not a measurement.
{"formula": "Gd3NbO7", "space_group": "Cmcm", "property": "refractive index and optical absorption", "method": {"name": "r²SCAN by independent particles, moved to HSE06's gap, without excitons, local fields, phonons or spin–orbit coupling", "program": "dft", "known_error": "We have no test on magnets, and in our tests on 54 other crystals with direct gaps over 1.2 eV, it missed the refractive index measured below the gap by 3% on average."}, "notes": ["In a magnet one shift for all transitions is crude, and those within an ion's own shell, which colour many such crystals, are missing. r²SCAN misplaces the f levels of Gd, so the transitions from or to them are unreliable.", "The onsets share the error of HSE06's gap. In our tests on 35 oxides of early transition metals to which it gave over 4 eV, HSE06's gap was always wider than the measured one, mostly an edge of absorption, by 1.0 eV on average.", "The remaining notes are on the crystal's structure and ground state.", "In a wide-gap oxide of Ti, V, Nb, Ta, Mo or W, the gap in r²SCAN is typically 0 to 15% below the measured edge of absorption, by our tests.", "r²SCAN can choose the wrong magnetic order, or give one to a crystal that really has none."], "caution": "The crystal's structure or ground state is in some doubt; see the notes after the results.", "values": {"refractive_index_at_long_wavelengths": 2.1, "electronic_permittivity": 4.4, "refractive_index_at_589_nm": 2.15, "refractive_index_at_589_nm_by_polarisation": {"along a": 2.18, "along b": 2.16, "along c": 2.1}, "birefringence_at_long_wavelengths": 0.066, "birefringence_at_589_nm": 0.074, "abbe_number": 32, "onset_of_direct_absorption_at_1_per_μm_eV": 4.66, "onset_above_band_gap_eV": 0.35, "onset_of_direct_absorption_at_10_per_μm_eV": 5.15, "direct_absorption_at_589_nm_per_μm": 0, "efficiency_of_an_ideal_solar_cell_0.5_μm_thick_by_direct_absorption_percent": 0.0}, "structure": {"cell": {"a": 7.479, "b": 10.617, "c": 7.563}, "sites": [["Gd", "4a", 0, 0, 0], ["Gd", "8g", 0.2325, 0.2678, 0.25], ["Nb", "4b", 0, 0.5, 0], ["O", "4c", 0, 0.1365, 0.25], ["O", "4c", 0, 0.4361, 0.25], ["O", "4c", 0, 0.871, 0.25], ["O", "16h", 0.1952, 0.3765, 0.5315]], "relaxed_in": "r²SCAN", "starting_structure": "a calculated one from the Materials Project"}, "ground_state": {"method": "r²SCAN", "program": "dft", "energy_above_hull_meV_per_atom": 0, "magnetic_order": "antiferromagnetic", "kind_of_order_is_decided_in_this_method": false}, "notes_on_the_results": {"notes": ["Every transition is moved up by 1.14 eV, which makes the least direct gap 4.55 eV, as in HSE06. The band gap in HSE06 is 4.31 eV, and without phonons nothing is absorbed between the two.", "The transition across r²SCAN's least direct gap, at Γ, is weak: its Kane energy 2|p|²/m is 0.22 eV, as a mean over polarisations (0.00 along a, 0.00 along b and 0.67 along c). The first transition at that point whose mean Kane energy is 1 eV or more lies 0.66 eV higher.", "Some polarisation reaches 1 per μm at 4.60 eV, and at 4.80 eV all of them do, a spread of 0.20 eV. By axis, it is first reached at 4.73 eV along a, 4.80 eV along b and 4.60 eV along c.", "Up to 12 eV, the mean ε₂, smoothed, has peaks of 4.3 at 6.2 eV and 5.7 at 10.7 eV.", "The remaining notes are on the crystal's structure and ground state.", "The magnetic order is undecided, since the lowest states are too close to rank with confidence.", "The gap depends on the order: in r²SCAN and on the same k-points, another state, with a net moment of 7.0 μB per formula unit, has a gap that is 0.19 eV narrower."]}, "run_times": {"this_property": ["HSE06 single point with band energies (22 atoms, 3×3×3 k-mesh, bands at 3 k-points, spin-polarised): 9.0 min on 16 vCPUs (AMD EPYC).", "r²SCAN single point with independent-particle optics, 2 runs (22 atoms, 128 k-points, spin-polarised): 1.7 min (1 k-point for the optics, 117 empty bands) and 24 min (147 empty bands) on 16 vCPUs (AMD EPYC).", "Together these used 9.3 vCPU-hours."]}}